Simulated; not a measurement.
{"material": "amorphous Al₄₂Y₃₂Hf₂₆ oxynitride with 35% N", "nominal_atomic_percent": {"Al": 17.59, "Hf": 10.89, "N": 20.34, "O": 37.77, "Y": 13.4}, "how_its_cells_were_made": "The learned potential PET-MAD-S 1.6 cooled 6 melts of about 98 atoms (starting temperature 4200 to 4500 K) at 91 to 99 K/ps, with its pressure corrected to DFT's, to 45% of their starting temperature, and then to 300 K in a few ps. VASP, in r²SCAN+rVV10 without spin, then relaxed each glass's atoms and volume at 0 K. Springs kept the hot anions from pairing. So fast a quench leaves more disorder than a real glass has, and the composition may really crystallise or unmix.", "cell": "Number 3 of 6. One cell's values scatter about the glass's.", "atoms_in_the_cell": {"Al": 18, "Hf": 10, "N": 20, "O": 38, "Y": 14}, "structure": {"method": "A learned potential's quench, last relaxed in r²SCAN+rVV10 by our DFT code.", "cubic_cell_side_angstrom": 10.928, "positions_angstrom": {"Al": [[3.45, 7.11, 9.73], [2.69, 8.72, 6.83], [8.57, 8.42, 6.21], [10.1, 9.66, 10.9], [7.42, 10.78, 0.39], [5.12, 7.61, 7.47], [0.35, 7.05, 10.33], [10.82, 1.25, 4.96], [10.62, 8.08, 7.89], [2.75, 2.47, 8.81], [8.71, 7.06, 0.74], [7.39, 8.71, 9.45], [4.47, 2.25, 6.1], [9.27, 3.34, 3.22], [0.39, 9.24, 5.22], [2.92, 4.57, 10.34], [4.92, 9.56, 10.01], [2.96, 7.9, 1.37]], "Hf": [[2.08, 0.54, 6.67], [5.97, 2.73, 3.29], [7.74, 2.61, 6.15], [2.05, 10.17, 10.06], [0.59, 9.11, 2.35], [3.44, 4.57, 2.52], [5.26, 4.89, 5.73], [5.53, 4.16, 8.91], [10.74, 5.97, 5.04], [2.14, 3.75, 5.26]], "N": [[0.57, 4.52, 6.33], [4.23, 3.37, 4.5], [2.07, 9.83, 5.42], [4.07, 3.1, 9.81], [2.85, 2.48, 7.0], [0.61, 10.51, 0.75], [5.76, 3.2, 7.02], [3.93, 6.48, 2.03], [7.48, 9.28, 5.08], [5.83, 9.0, 8.45], [5.16, 3.81, 1.72], [0.22, 8.85, 9.53], [9.29, 2.12, 4.6], [9.69, 5.11, 3.58], [3.45, 8.61, 10.68], [0.08, 1.09, 6.83], [1.82, 5.23, 3.79], [4.47, 5.66, 9.9], [9.0, 6.66, 5.98], [2.61, 9.11, 2.71]], "O": [[6.62, 1.36, 4.87], [1.14, 7.65, 6.74], [7.73, 7.14, 10.19], [1.57, 1.77, 4.59], [1.92, 6.23, 9.99], [9.85, 1.9, 9.74], [8.57, 10.09, 10.05], [0.2, 7.87, 4.08], [10.05, 6.02, 0.25], [5.22, 0.99, 2.64], [4.18, 0.55, 5.73], [1.15, 7.45, 1.16], [7.14, 4.37, 10.04], [8.5, 0.17, 1.67], [7.02, 4.17, 4.76], [2.46, 10.0, 8.04], [4.37, 8.44, 6.04], [10.31, 3.14, 1.69], [5.45, 6.39, 4.45], [10.63, 10.52, 4.05], [10.57, 6.42, 8.62], [1.63, 3.87, 9.15], [7.58, 6.53, 1.93], [6.0, 6.03, 7.44], [3.4, 7.44, 8.02], [3.34, 5.38, 6.17], [7.77, 2.99, 2.36], [8.74, 3.79, 7.5], [2.65, 1.45, 1.69], [10.15, 9.3, 6.56], [2.15, 4.19, 0.98], [8.54, 8.36, 8.04], [6.74, 1.36, 10.81], [9.63, 8.5, 1.22], [4.0, 0.1, 10.11], [7.77, 0.82, 7.2], [1.69, 1.22, 9.49], [6.36, 9.42, 0.09]], "Y": [[3.19, 0.32, 3.5], [8.24, 0.11, 3.78], [7.68, 6.29, 4.08], [1.78, 5.74, 7.73], [9.48, 0.08, 8.15], [4.6, 1.7, 0.58], [0.82, 1.86, 0.62], [10.77, 3.05, 7.97], [5.84, 5.79, 0.82], [8.32, 2.78, 0.2], [0.33, 5.23, 1.93], [3.42, 7.36, 4.19], [8.4, 5.91, 8.17], [6.05, 10.39, 6.34]]}}, "density": {"method": "The volume that VASP's r²SCAN+rVV10 gave after the learned potential's quench.", "known_error": "It was 4% from the measured density (root mean square) in 45 oxide glasses and dense films.", "g_per_cm3": 5.6}, "thermal_conductivity": {"method": "Calculated by the harmonic theory of Allen and Feldman, in r²SCAN+rVV10 without spin, by our plane-wave PAW DFT code. That relaxed the cell's atoms again at its volume, to 0.003 eV/Å, and found its force constants by perturbation theory, at 500 eV and Γ. They were interpolated to 4×4×4 wavevectors, with the long-ranged forces of the Born charges. A mode's diffusivity sums its couplings to the others by the heat flux, and we gave that sum's delta function a Gaussian's standard deviation of 1.3 meV, which is four spacings of the lower half of the modes. The modes have Bose–Einstein statistics, and the structure is frozen at every temperature. Anharmonicity, the long free paths of sound waves, any electrons' heat and a film's interfaces are left out.", "known_error": "It usually reads low, and it failed its check on films. For about 55 bulk oxide glasses at room temperature, it gave a median 0.8 of the measured value, and 0.65 to 1.1 for eight in ten. About a quarter of those were measured as diffusivities, which we multiplied by our own heat capacities. For 19 oxide and nitride films the median was 0.8 too, but that range was 0.5 to 1.6, and it predicted the changes between one laboratory's films no better than assuming none. In–Zn and In–Ga–Zn oxides read 0.45 to 0.75, and no oxide of Hf or Zr could be checked. Other temperatures are nearly unchecked, and the cold values can be much lower still, as Si₃N₄'s was at 100 K.", "at_300_k_w_per_m_k": 0.774, "along_x_y_and_z_at_300_k_w_per_m_k": [0.803, 0.738, 0.781], "by_temperature_w_per_m_k": {"100 K": 0.364, "150 K": 0.512, "200 K": 0.626, "250 K": 0.712, "300 K": 0.774, "400 K": 0.854, "500 K": 0.899, "600 K": 0.926}}, "dielectric_response": {"method": "Perturbation theory in r²SCAN+rVV10 by our DFT code, on a shifted 2×2×2 mesh, with the ions' part from the harmonic modes at Γ. One soft mode can dominate that part in a cell.", "known_error": "These weren't themselves checked against measurements. In 356 oxide cells both constants were a median 2% above those of a method in VASP, whose static constant erred by about 25% against measured oxides. That one was 1.6 to 1.8 times too high for five of nine films with much La or Zr, and only 0.4 to 0.6 of the four highest measured constants, those of Nb₂O₅, SrTa₂O₆, LaLuO₃ and a bismuth borate.", "electronic_dielectric_constant": 4.26, "static_dielectric_constant": 16.1, "mean_born_charges_e": {"Al": 2.68, "Hf": 4.4, "N": -2.79, "O": -2.34, "Y": 3.74}}, "run_times": ["r²SCAN+rVV10 relaxation, perturbation theory with a field and Allen–Feldman sums in our DFT code (100 atoms): 566 s on 16 vCPUs (AMD EPYC)."]}